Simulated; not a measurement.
{"formula": "Ca0.5Sr0.5SiO3", "space_group": "P-1", "property": "random alloy", "of": {"alloy": "Ca1-xSrxSiO3", "x": 0.5}, "method": {"name": "r²SCAN on a special quasirandom cell of 120 atoms, at 0 K and without the entropy of mixing; the gap is HSE06's without spin–orbit coupling, self-consistent on one k-point, plus what a dense mesh adds in the end members, and with degenerate band edges averaged", "program": "The DFT code, and icet 4.0 for the arrangement", "known_error": "In our tests on 19 crystals other than halides to which it gave over 6 eV, HSE06 missed the measured gap, mostly an edge of absorption, by 0.65 eV on average, and was usually too narrow; in 15 alloys, mostly of tetrahedral semiconductors, its bowing was 0.2 eV off on average."}, "notes": ["The distances are means over each shared site's 6 or 8 nearest atoms.", "Ca is spread evenly over 3 kinds of site, though real atoms may prefer one.", "The formation energy is relative to fcc Sr (ferromagnetic in r²SCAN, unlike the real metal; the moments lower that metal by about 8 meV per Sr atom), fcc Ca, diamond Si and O₂ molecules."], "caution": "Some of these results are doubtful; see the notes after them.", "structure": {"cell": {"a": 6.794, "b": 6.827, "c": 9.529, "alpha": 69.25, "beta": 83.38, "gamma": 75.62}, "sites": [[{"Ca": 0.5, "Sr": 0.5}, "2i", 0.0799, 0.413, 0.3379], [{"Ca": 0.5, "Sr": 0.5}, "2i", 0.2378, 0.2541, -0.0017], [{"Ca": 0.5, "Sr": 0.5}, "2i", 0.4171, 0.768, 0.3477], ["Si", "2i", 0.0392, 0.0217, 0.7025], ["Si", "2i", 0.2694, 0.7701, 0.981], ["Si", "2i", 0.3847, 0.6642, 0.7057], ["O", "2i", 0.0417, 0.7331, 0.398], ["O", "2i", 0.131, 0.5999, 0.0585], ["O", "2i", 0.1344, -0.0016, 0.8626], ["O", "2i", 0.1426, 0.1034, 0.2616], ["O", "2i", 0.2338, 0.8999, 0.6184], ["O", "2i", 0.2677, 0.4742, 0.7395], ["O", "2i", 0.3854, 0.8372, 0.0869], ["O", "2i", 0.4231, 0.3747, 0.4036], ["O", "2i", 0.4437, 0.6874, 0.8618]], "relaxed_in": "r²SCAN", "starting_structure": "one between the relaxed CaSiO3 and SrSiO3, both begun in the structure of CaSiO3, which is a measured one from the Crystallography Open Database"}, "values": {"band_gap_eV": 6.33, "band_gap_with_spin_orbit_eV": 6.33, "gap_type": null, "valence_top_at": "Γ", "conduction_bottom_at": "Γ", "bowing_at_this_x_eV": 0.26, "end_members_gaps_in_this_structure_eV": {"CaSiO3": 6.59, "SrSiO3": 6.19}, "mixing_energy_meV_per_atom": 3.6, "interaction_parameter_eV_per_shared_site": 0.072, "formation_energy_eV_per_atom": -3.255, "density_g_per_cm3": 3.48, "volume_Å3_per_atom": 13.34, "volume_above_vegards_law_percent": 0.1, "mean_nearest_neighbour_distances_Å": {"Ca–O": 2.48, "Sr–O": 2.57}}, "ground_state": {"method": "r²SCAN", "program": "dft", "energy_above_hull_meV_per_atom": 19}, "notes_on_the_results": {"notes": ["The direct and indirect gaps are too close to tell which is the smaller.", "Among measured and predicted phases the hull is of another form of CaSiO3 (P-1) and SrSiO3 (C2/c), and lies 15 meV per atom below the end members in this structure, from which the mixing energy is taken.", "The structure is the supercell's average, in CaSiO3's symmetry, and the atoms lie up to 0.24 Å from its sites. A learned potential took the relaxation's first steps, and DFT finished it."]}, "run_times": {"this_property": ["The learned potential PET-MAD, first guess at the structure, which DFT may not use, 2 runs (30 atoms): 12 to 17 s each on 4 vCPUs.", "r²SCAN single point, 2 runs (30 atoms): 14 s (120 k-points) and 31 s (32 k-points, spin-polarised) on 16 vCPUs.", "r²SCAN relaxation (30 atoms, 32 k-points, 5 steps): 8 s on 16 vCPUs (AMD EPYC).", "r²SCAN single point with band energies, 2 runs (30 atoms, 32 k-points): 6 s (bands at 15 k-points) and 13 s (bands at 104 k-points) on 16 vCPUs (AMD EPYC).", "r²SCAN single point, 4 runs (30 atoms): from 13 s (24 k-points, spin-polarised) to 42 s (120 k-points) on 16 vCPUs (Intel Xeon), summing to 85 s.", "r²SCAN relaxation, 2 runs (5 steps): 7 s (30 atoms, 24 k-points) and 2.0 min (120 atoms, 2×2×2 k-mesh) on 16 vCPUs.", "r²SCAN single point with band energies, 3 runs: from 7 s (30 atoms, 24 k-points, bands at 45 k-points) to 53 s (30 atoms, 24 k-points, bands at 104 k-points) on 16 vCPUs, summing to 1.7 min.", "r²SCAN single point with band energies, 2 runs (30 atoms, 4 k-points, bands at 4 k-points): 10 to 11 s each on 4 vCPUs (Intel Xeon).", "The learned potential PET-MAD, relaxations of the shaken end members, with the choice of their supercell (120 atoms): 80 s on 4 vCPUs (Intel Xeon).", "HSE06 single point with band energies, 4 runs (30 atoms, bands at 4 k-points): from 38 s (18 k-points) to 77 s (4 k-points) on 16 vCPUs (Intel Xeon), summing to 3.6 min.", "icet and the learned potential PET-MAD, search for a special quasirandom structure, and its relaxation to start DFT from (120 atoms): 2.0 min on 4 vCPUs (Intel Xeon).", "r²SCAN+SOC single point with band energies, 2 runs (30 atoms, 4 k-points, bands at 4 k-points): 14 to 21 s each on 16 vCPUs (Intel Xeon).", "HSE06 single point with unfolded bands (120 atoms, 1 k-point, bands at 4 k-points): 11 min on 16 vCPUs (AMD EPYC).", "Together these used 6.0 vCPU-hours.", "Its runs, timed or not, include those on its pure end members."]}}